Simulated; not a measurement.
{"what": "The least recoil energy that knocks TiF off a surface, as in sputtering and in the ion step of plasma atomic layer etching", "surface": "bare TiN(100), then modified (added F: 2 in the cell, or 2.8 per nm²)", "kick": "It's given to the group TiF, led by its Ti, along the outward normal. All its atoms get the same velocity, whereas a real collision usually hits one. Of a recoil of the Ti alone, only 72% would be the motion of the group as a whole, so its threshold could be quite different.", "series": "Other records change the material, its ending, the modifier, its coverage, the kicked atoms or the angle.", "method": "Born–Oppenheimer molecular dynamics in plane-wave PAW DFT, with r²SCAN in VASP, a cutoff of 400 eV and no dipole correction. It has a shifted 2×2 mesh, Gaussian smearing of 0.2 eV, whose free energy it follows, and the PAW files F, N and Ti_pv.", "search": "The kicked atoms are given one common velocity, and the rest start still, at 0 K. Velocity Verlet moves them on VASP's forces, with no thermostat and a time step that keeps each move under about 0.1 Å. As bonds stretch, the electrons are solved again from spin-polarised starts, and a lower state is taken. A trial near the threshold then goes back to about where that state became the lower. The energy that it still gains is added to the outward motion of the kicked atoms and their ligands. A trial ends once the leading atom has turned back, or has come clear, with whatever it carries, by 2.5 Å more than the covalent radii's sum and at least 4 Å, or by 0.8 Å less once it's over the whole slab and pulled by under 0.2 eV/Å. One that does neither in 1.6 ps or 700 steps, or that nears the slab's next image, counts as not leaving. One that is clear counts as leaving if it has energy to spare. That is its kinetic energy along the normal, less the binding that remains and the numerical drift of the total energy, of which a hot molecule, or one with atoms that weren't kicked, is charged only its rise's share. The binding comes from the slab and the fragment calculated apart, each neutral and as it stands. Kicks are tried until one that takes it off and one that doesn't lie within 6%. That assumes that a stronger kick never does less, which can fail where the atom runs into others or can take them with it. Where that seemed likely, a weaker kick was tried too.", "limits": "This is one site and one direction, and counts only the first flight. What leaves is taken to be neutral, and the electrons stay in their lowest state that was found. Their total spin is free to change, which a real flight may be too quick for, and would then cost more. There are no vibrations, which would spread the threshold, and no spin–orbit coupling, which would lower it for a heavy open-shell atom. It isn't the ion energy at which sputtering begins, since an ion passes on only part of its energy, and that has to be turned outwards.", "check_against_measurements": "Three thresholds in r²SCAN were checked against electron-beam damage. A threshold's largest part is the energy to free an atom, which was checked by 24 elements' cohesive energies, without zero-point or spin–orbit terms. In r²SCAN those are a mean of 0.36 eV (6%) off, and the differences between elements 0.51 eV (25%), of which 94% have the right sign. The three thresholds meet the marks that were set beforehand, and those differences miss theirs, of 20%. Neither check has a surface of this sort, so it's unchecked.", "slab": "Ti₃₂F₂N₃₂, over 71 Å². The slab was cut from the bulk crystal, with 4 atomic layers. The lowest 2 are held at the bulk's places. The modified layer is the lowest, in r²SCAN+rVV10 in our DFT code, of those that learned potentials proposed after 6,177 trial structures. A plasma leaves a layer that is less ordered, and often thicker. Its lattice is r²SCAN+rVV10's, from our DFT code. Its free atoms were relaxed in r²SCAN in VASP, to a largest force of 0.02 eV/Å.", "threshold_in_r²SCAN": {"eV": 8.3, "between_eV": [8.082, 8.526], "found": "as the middle of those two kicks, to within 2.7%", "the_Ti_leaves_just_above_it_as": "TiF", "ratio_to_the_frozen_removal_energy": 1.01}, "the_kicked_atoms": {"about": "In r²SCAN, before the kick. Bonds are judged by distance, up to 1.25 times the covalent radii's sum, but none is counted between a compound's cations, and only one for an H on a non-metal. Bader's charges scatter by about 0.1 e between like atoms.", "kicked_mass_Da": 66.9, "depth_of_the_Ti_under_the_highest_atom_Å": 1.82, "bonds_to_the_rest_Å": {"Ti–N": [2.13, 2.13, 2.13, 2.13, 2.33]}, "bonds_within_the_group_Å": {"Ti–F": [1.82]}, "Bader_charges_e": {"the_kicked_Ti": 2.01, "the_whole_group": 1.34, "mean_of_the_atoms_that_hold_it": {"N": -1.69}}}, "frozen_removal_energy": {"about": "The energy to take the kicked atoms far away with every atom frozen, theirs and the slab's, as single points on the r²SCAN structure. The slab and the free atoms are each neutral, and each the lowest that a few starting spins led to. The other methods start from r²SCAN's electronic states, and only rVV10 has long-range dispersion. Nothing relaxes, so it's more than a desorption energy.", "eV": {"r²SCAN": 8.25, "r²SCAN+rVV10": 8.6, "PBEsol": 9.22, "RPBE": 7.47}, "the_methods": "agree that it costs energy", "spread_eV": 1.75, "spread_%_of_r²SCAN's": 21.2, "moments_in_r²SCAN_μB": {"free TiF": 3, "the slab that is left": 0.0}}, "trials_in_r²SCAN": [{"kick_eV": 8.082, "outcome": "the Ti turned back", "after_fs": 284, "steps_calculated": 129, "highest_rise_of_the_group's_centre_Å": 3.31, "gained_by_changes_of_spin_state_eV": 0.07, "drift_of_the_total_energy_%_of_the_kick": -0.3}, {"kick_eV": 8.526, "outcome": "TiF leaves", "after_fs": 193, "steps_calculated": 82, "highest_rise_of_the_group's_centre_Å": 3.88, "kinetic_energy_along_the_normal_eV": 0.25, "binding_that_remains_eV": 0.25, "spare_eV": 0.05, "gained_by_changes_of_spin_state_eV": 0.01, "drift_of_the_total_energy_%_of_the_kick": -0.6}, {"kick_eV": 8.995, "outcome": "TiF leaves", "after_fs": 155, "steps_calculated": 90, "highest_rise_of_the_group's_centre_Å": 3.93, "kinetic_energy_along_the_normal_eV": 0.73, "binding_that_remains_eV": 0.28, "spare_eV": 0.46, "gained_by_changes_of_spin_state_eV": 0.07, "drift_of_the_total_energy_%_of_the_kick": -0.2}, {"kick_eV": 11.86, "outcome": "TiF leaves", "after_fs": 105, "steps_calculated": 50, "highest_rise_of_the_group's_centre_Å": 4.19, "kinetic_energy_along_the_normal_eV": 3.5, "binding_that_remains_eV": 0.26, "spare_eV": 3.3, "gained_by_changes_of_spin_state_eV": 0.24, "drift_of_the_total_energy_%_of_the_kick": -0.5}], "the_slowest_flight_that_left": {"about": "In r²SCAN, after the kick of 8.526 eV. The rise, the kinetic energy and the pull are along the normal, for the centre of mass of the kicked atoms with any ligands that hung on them, less any that have broken away. Their moment is that within the PAW spheres, which hold only part of it.", "columns": ["fs", "rise_Å", "kinetic_energy_eV", "the_cell's_potential_energy_eV", "pull_back_eV_per_Å", "moment_μB"], "rows": [[10.35, 0.51, 7.77, 0.71, 2.69, 0.0], [22.29, 1.04, 5.83, 2.44, 4.43, 0.71], [35.94, 1.53, 3.57, 4.58, 4.06, 1.24], [55.16, 2.06, 1.88, 5.71, 2.23, 1.66], [77.61, 2.51, 1.13, 6.97, 1.06, 1.82], [111.3, 3.04, 0.6, 7.36, 0.78, 1.92], [153.4, 3.52, 0.35, 7.68, 0.35, 1.97]], "hardest_pull_eV_per_Å": 4.72, "at_a_rise_of_Å": 1.21, "as_TiF_comes_clear": {"angle_from_the_normal_deg": 12, "kinetic_energy_of_its_sideways_motion_eV": 0.01, "kinetic_energy_of_its_rotation_and_vibration_eV": 0.07, "kinetic_energy_of_the_slab_eV": 0.62, "largest_move_of_an_atom_of_the_slab_Å": 0.38}}, "tests_of_the_method": {"The frozen removal energy in r²SCAN on a shifted 4×4 mesh": {"eV": 8.29, "difference_eV": 0.03, "difference_%": 0.4}}, "structure": {"about": "In Å, with atoms counted from 0.", "cell": [[8.449, 0.0, 0.0], [0.0, 8.449, 0.0], [0.0, 0.0, 22.3]], "symbols": ["Ti", "Ti", "Ti", "Ti", "Ti", "Ti", "Ti", "Ti", "N", "N", "N", "N", "N", "N", "N", "N", "Ti", "Ti", "Ti", "Ti", "Ti", "Ti", "Ti", "Ti", "N", "N", "N", "N", "N", "N", "N", "N", "Ti", "Ti", "Ti", "Ti", "Ti", "Ti", "Ti", "Ti", "N", "N", "N", "N", "N", "N", "N", "N", "Ti", "Ti", "Ti", "Ti", "Ti", "Ti", "Ti", "Ti", "N", "N", "N", "N", "N", "N", "N", "N", "F", "F"], "positions": [[2.112, 4.224, 2.0], [4.224, 6.336, 2.0], [2.112, 0.0, 2.0], [4.224, 2.112, 2.0], [6.336, 4.224, 2.0], [0.0, 6.336, 2.0], [6.336, 0.0, 2.0], [0.0, 2.112, 2.0], [4.224, 4.224, 2.0], [6.336, 6.336, 2.0], [4.224, 0.0, 2.0], [6.336, 2.112, 2.0], [0.0, 4.224, 2.0], [2.112, 6.336, 2.0], [0.0, 0.0, 2.0], [2.112, 2.112, 2.0], [4.224, 4.224, 4.112], [6.336, 6.336, 4.112], [4.224, 0.0, 4.112], [6.336, 2.112, 4.112], [0.0, 4.224, 4.112], [2.112, 6.336, 4.112], [0.0, 0.0, 4.112], [2.112, 2.112, 4.112], [6.336, 4.224, 4.112], [0.0, 6.336, 4.112], [6.336, 0.0, 4.112], [0.0, 2.112, 4.112], [2.112, 4.224, 4.112], [4.224, 6.336, 4.112], [2.112, 0.0, 4.112], [4.224, 2.112, 4.112], [6.337, 4.224, 6.274], [-0.034, 6.337, 6.279], [6.337, 0.0, 6.274], [-0.034, 2.112, 6.279], [2.112, 4.224, 6.31], [4.259, 6.337, 6.279], [2.112, 0.0, 6.31], [4.259, 2.112, 6.279], [0.004, 4.224, 6.259], [2.112, 6.337, 6.273], [0.004, 0.0, 6.259], [2.112, 2.112, 6.273], [4.22, 4.224, 6.259], [6.337, 6.337, 6.291], [4.22, 0.0, 6.259], [6.337, 2.112, 6.291], [0.0, 4.224, 8.297], [2.112, 6.337, 8.3], [0.0, 0.0, 8.297], [2.112, 2.112, 8.3], [4.224, 4.224, 8.297], [6.337, 6.337, 8.619], [4.224, 0.0, 8.297], [6.337, 2.112, 8.619], [2.112, 4.224, 8.461], [4.218, 6.337, 8.41], [2.112, 0.0, 8.461], [4.218, 2.112, 8.41], [6.337, 4.224, 8.373], [0.006, 6.337, 8.41], [6.337, 0.0, 8.373], [0.006, 2.112, 8.41], [6.337, -2.112, 10.435], [6.337, 2.112, 10.435]], "held_atoms": [0, 1, 2, 3, 4, 5, 6, 7, 8, 9, 10, 11, 12, 13, 14, 15, 16, 17, 18, 19, 20, 21, 22, 23, 24, 25, 26, 27, 28, 29, 30, 31], "kicked_atoms": [53, 64], "direction_of_the_kick": [0, 0, 1], "moves_of_over_0.2_Å_by_the_end_of_the_trial_at_8.526_eV": {"N 45": [0.0, 0.0, -0.23], "Ti 53": [-0.03, 0.19, 3.89], "Ti 55": [0.0, -0.01, 0.36], "F 64": [0.01, -0.03, 3.87], "F 65": [0.01, -0.02, 0.38]}}, "run_times": ["r²SCAN relaxation in VASP (66 atoms): 1,523 s on 32 vCPUs (Intel Xeon).", "single point in VASP (r²SCAN), 7 runs (64 to 66 atoms): 167 to 811 s each on 32 vCPUs (AMD EPYC).", "single points of a free atom or molecule in VASP, in several spin states (r²SCAN), 4 runs (2 atoms): 168 to 256 s each on 16 vCPUs (AMD EPYC, Intel Xeon).", "a leg of a r²SCAN trajectory in VASP, 15 runs (66 atoms): 2,994 to 6,413 s each on 32 vCPUs (AMD EPYC, Intel Xeon).", "single points in VASP (r²SCAN, r²SCAN+rVV10, PBEsol, RPBE), 2 runs (64 to 66 atoms): 349 to 440 s each on 32 vCPUs (AMD EPYC).", "single points of a free atom or molecule in VASP, in several spin states (r²SCAN, r²SCAN+rVV10, PBEsol, RPBE) (2 atoms): 274 s on 16 vCPUs (AMD EPYC).", "r²SCAN single point in VASP, with Bader's charges by critic2 (66 atoms): 201 s on 32 vCPUs (AMD EPYC)."]}